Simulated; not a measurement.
{"formula": "Ca4Ti3SnSi4O20", "space_group": "P-1", "property": "infrared spectrum", "method": {"name": "r²SCAN, from the harmonic vibrations at Γ and the Born charges", "program": "dft", "known_error": "In our tests of r²SCAN on 200 measured infrared and Raman lines of 41 crystals, half of the frequencies were within 1.6% and nine in ten within 7%, soft ones worst, but no intensity was compared with a measurement."}, "notes": ["By symmetry, the optical modes are 45Ag, seen in Raman spectra alone; and 48Au, seen in infrared spectra alone.", "Only a few kinds of bond are examined in naming a mode's motion, so it may also stretch others.", "The lines are at their harmonic, transverse frequencies. Stability away from Γ wasn't calculated. Intensities are areas, averaged over directions and for a mole of the formula as it's written. A relative one has the largest as 100, and is null where symmetry forbids the line. Only the main shares of the kinetic energy are given.", "The values leave out spin–orbit coupling.", "The remaining notes are on the crystal's structure and ground state.", "In a wide-gap oxide of Ti, V, Nb, Ta, Mo or W, the gap in r²SCAN is typically 0 to 15% below the measured edge of absorption, by our tests."], "caution": "Some of these results are doubtful; see the notes after them.", "structure": {"cell": {"a": 5.46, "b": 5.493, "c": 13.005, "alpha": 92.21, "beta": 92.6, "gamma": 105.9}, "sites": [["Ca", "2i", 0.0366, 0.7052, 0.3649], ["Ca", "2i", 0.4607, 0.8037, 0.1268], ["Ti", "1a", 0, 0, 0], ["Ti", "2i", 0.247, 0.2538, 0.2472], ["Sn", "1h", 0.5, 0.5, 0.5], ["Si", "2i", 0.1955, 0.5544, 0.8776], ["Si", "2i", 0.3055, 0.9402, 0.6282], ["O", "2i", 0.0811, 0.5077, 0.1875], ["O", "2i", 0.0941, 0.9534, 0.712], ["O", "2i", 0.1953, 0.055, 0.1243], ["O", "2i", 0.2078, 0.33, 0.9547], ["O", "2i", 0.2369, 0.6677, 0.5626], ["O", "2i", 0.2544, 0.8259, 0.9439], ["O", "2i", 0.2846, 0.1578, 0.549], ["O", "2i", 0.291, 0.4467, 0.3695], ["O", "2i", 0.414, 0.546, 0.7965], ["O", "2i", 0.415, 1.0003, 0.3092]], "relaxed_in": "r²SCAN", "starting_structure": "a calculated one from the Materials Project"}, "values": {"infrared_active_lines": 48, "strongest_line_cm-1": 844, "its_intensity_km_per_mol": 4254, "total_intensity_km_per_mol": 37642, "highest_polar_longitudinal_frequency_cm-1": 1014, "lines": [{"frequency_cm-1": 66, "symmetry": "Ag", "relative_intensity": null, "raman_active": true, "kinetic_energy": "Ca 78%, O 17%"}, {"frequency_cm-1": 70, "symmetry": "Au", "relative_intensity": 7, "raman_active": false, "kinetic_energy": "Ca 67%, O 16%"}, {"frequency_cm-1": 80, "symmetry": "Ag", "relative_intensity": null, "raman_active": true, "kinetic_energy": "Ca 71%, O 18%"}, {"frequency_cm-1": 84, "symmetry": "Au", "relative_intensity": 7, "raman_active": false, "kinetic_energy": "Ca 72%"}, {"frequency_cm-1": 92, "symmetry": "Au", "relative_intensity": 0, "raman_active": false, "kinetic_energy": "O 39%, Sn 21%"}, {"frequency_cm-1": 93, "symmetry": "Ag", "relative_intensity": null, "raman_active": true, "kinetic_energy": "O 45%, Ti 23%, Si 16%"}, {"frequency_cm-1": 131, "symmetry": "Ag", "relative_intensity": null, "raman_active": true, "kinetic_energy": "O 39%, Ca 37%, Ti 16%"}, {"frequency_cm-1": 134, "symmetry": "Au", "relative_intensity": 2, "raman_active": false, "kinetic_energy": "Ca 40%, O 25%, Sn 23%"}, {"frequency_cm-1": 145, "symmetry": "Ag", "relative_intensity": null, "raman_active": true, "kinetic_energy": "O 62%, Ca 21%, Si 16%"}, {"frequency_cm-1": 155, "symmetry": "Au", "relative_intensity": 2, "raman_active": false, "kinetic_energy": "O 39%, Ti 22%, Ca 18%"}, {"frequency_cm-1": 160, "symmetry": "Au", "relative_intensity": 3, "raman_active": false, "kinetic_energy": "O 41%, Ti 26%, Sn 15%"}, {"frequency_cm-1": 161, "symmetry": "Ag", "relative_intensity": null, "raman_active": true, "kinetic_energy": "O 54%, Ca 21%"}, {"frequency_cm-1": 167, "symmetry": "Au", "relative_intensity": 0, "raman_active": false, "kinetic_energy": "O 45%, Ti 17%, Ca 16%"}, {"frequency_cm-1": 174, "symmetry": "Ag", "relative_intensity": null, "raman_active": true, "kinetic_energy": "O 60%, Ca 26%"}, {"frequency_cm-1": 187, "symmetry": "Au", "relative_intensity": 30, "raman_active": false, "kinetic_energy": "O 57%"}, {"frequency_cm-1": 191, "symmetry": "Ag", "relative_intensity": null, "raman_active": true, "kinetic_energy": "O 79%", "motion": "turns SiO₄ groups"}, {"frequency_cm-1": 206, "symmetry": "Ag", "relative_intensity": null, "raman_active": true, "kinetic_energy": "O 78%"}, {"frequency_cm-1": 215, "symmetry": "Au", "relative_intensity": 22, "raman_active": false, "kinetic_energy": "O 47%, Ca 22%"}, {"frequency_cm-1": 220, "symmetry": "Au", "relative_intensity": 1, "raman_active": false, "kinetic_energy": "Ca 47%, O 35%"}, {"frequency_cm-1": 223, "symmetry": "Ag", "relative_intensity": null, "raman_active": true, "kinetic_energy": "Ca 82%, O 16%"}, {"frequency_cm-1": 224, "symmetry": "Au", "relative_intensity": 38, "raman_active": false, "kinetic_energy": "O 60%, Ca 30%"}, {"frequency_cm-1": 232, "symmetry": "Ag", "relative_intensity": null, "raman_active": true, "kinetic_energy": "Ca 52%, O 32%"}, {"frequency_cm-1": 239, "symmetry": "Au", "relative_intensity": 6, "raman_active": false, "kinetic_energy": "O 50%, Sn 17%, Ca 16%"}, {"frequency_cm-1": 252, "symmetry": "Au", "relative_intensity": 13, "raman_active": false, "kinetic_energy": "O 65%, Ti 20%"}, {"frequency_cm-1": 254, "symmetry": "Ag", "relative_intensity": null, "raman_active": true, "kinetic_energy": "O 59%, Ti 22%, Ca 15%"}, {"frequency_cm-1": 259, "symmetry": "Au", "relative_intensity": 3, "raman_active": false, "kinetic_energy": "O 50%, Ca 22%"}, {"frequency_cm-1": 263, "symmetry": "Ag", "relative_intensity": null, "raman_active": true, "kinetic_energy": "O 59%, Ca 16%"}, {"frequency_cm-1": 265, "symmetry": "Au", "relative_intensity": 4, "raman_active": false, "kinetic_energy": "O 57%, Ti 20%, Ca 16%"}, {"frequency_cm-1": 272, "symmetry": "Ag", "relative_intensity": null, "raman_active": true, "kinetic_energy": "O 72%"}, {"frequency_cm-1": 277, "symmetry": "Au", "relative_intensity": 15, "raman_active": false, "kinetic_energy": "O 73%"}, {"frequency_cm-1": 287, "symmetry": "Au", "relative_intensity": 18, "raman_active": false, "kinetic_energy": "O 50%, Ca 17%"}, {"frequency_cm-1": 292, "symmetry": "Ag", "relative_intensity": null, "raman_active": true, "kinetic_energy": "Ca 59%, O 37%"}, {"frequency_cm-1": 298, "symmetry": "Au", "relative_intensity": 32, "raman_active": false, "kinetic_energy": "O 63%"}, {"frequency_cm-1": 301, "symmetry": "Ag", "relative_intensity": null, "raman_active": true, "kinetic_energy": "O 77%, Si 19%"}, {"frequency_cm-1": 306, "symmetry": "Au", "relative_intensity": 47, "raman_active": false, "kinetic_energy": "Ti 57%, O 32%"}, {"frequency_cm-1": 312, "symmetry": "Au", "relative_intensity": 15, "raman_active": false, "kinetic_energy": "O 42%, Ca 28%, Ti 16%"}, {"frequency_cm-1": 317, "symmetry": "Ag", "relative_intensity": null, "raman_active": true, "kinetic_energy": "O 83%, Si 16%"}, {"frequency_cm-1": 319, "symmetry": "Au", "relative_intensity": 16, "raman_active": false, "kinetic_energy": "O 65%, Ti 18%"}, {"frequency_cm-1": 326, "symmetry": "Ag", "relative_intensity": null, "raman_active": true, "kinetic_energy": "O 78%"}, {"frequency_cm-1": 328, "symmetry": "Au", "relative_intensity": 46, "raman_active": false, "kinetic_energy": "O 53%, Ti 22%"}, {"frequency_cm-1": 328, "symmetry": "Ag", "relative_intensity": null, "raman_active": true, "kinetic_energy": "O 70%, Si 18%"}, {"frequency_cm-1": 334, "symmetry": "Au", "relative_intensity": 16, "raman_active": false, "kinetic_energy": "O 70%"}, {"frequency_cm-1": 338, "symmetry": "Ag", "relative_intensity": null, "raman_active": true, "kinetic_energy": "O 44%, Ca 24%, Ti 24%"}, {"frequency_cm-1": 343, "symmetry": "Ag", "relative_intensity": null, "raman_active": true, "kinetic_energy": "O 67%, Ti 19%"}, {"frequency_cm-1": 349, "symmetry": "Ag", "relative_intensity": null, "raman_active": true, "kinetic_energy": "O 77%"}, {"frequency_cm-1": 351, "symmetry": "Au", "relative_intensity": 2, "raman_active": false, "kinetic_energy": "O 65%, Ti 16%"}, {"frequency_cm-1": 357, "symmetry": "Au", "relative_intensity": 3, "raman_active": false, "kinetic_energy": "O 72%"}, {"frequency_cm-1": 366, "symmetry": "Ag", "relative_intensity": null, "raman_active": true, "kinetic_energy": "O 58%, Ti 30%"}, {"frequency_cm-1": 366, "symmetry": "Au", "relative_intensity": 6, "raman_active": false, "kinetic_energy": "O 51%, Ti 29%"}, {"frequency_cm-1": 374, "symmetry": "Ag", "relative_intensity": null, "raman_active": true, "kinetic_energy": "O 98%", "motion": "bends SiO₄ groups"}, {"frequency_cm-1": 397, "symmetry": "Au", "relative_intensity": 19, "raman_active": false, "kinetic_energy": "O 85%", "motion": "bends SiO₄ groups"}, {"frequency_cm-1": 398, "symmetry": "Ag", "relative_intensity": null, "raman_active": true, "kinetic_energy": "O 94%", "motion": "bends SiO₄ groups"}, {"frequency_cm-1": 413, "symmetry": "Au", "relative_intensity": 7, "raman_active": false, "kinetic_energy": "O 89%", "motion": "bends SiO₄ groups"}, {"frequency_cm-1": 425, "symmetry": "Ag", "relative_intensity": null, "raman_active": true, "kinetic_energy": "O 94%", "motion": "bends SiO₄ groups"}, {"frequency_cm-1": 426, "symmetry": "Au", "relative_intensity": 4, "raman_active": false, "kinetic_energy": "O 84%", "motion": "bends SiO₄ groups"}, {"frequency_cm-1": 440, "symmetry": "Ag", "relative_intensity": null, "raman_active": true, "kinetic_energy": "O 81%, Ti 17%", "motion": "bends SiO₄ groups"}, {"frequency_cm-1": 460, "symmetry": "Au", "relative_intensity": 3, "raman_active": false, "kinetic_energy": "O 87%", "motion": "bends SiO₄ groups"}, {"frequency_cm-1": 484, "symmetry": "Au", "relative_intensity": 36, "raman_active": false, "kinetic_energy": "O 67%, Si 25%", "motion": "bends SiO₄ groups"}, {"frequency_cm-1": 489, "symmetry": "Ag", "relative_intensity": null, "raman_active": true, "kinetic_energy": "O 87%"}, {"frequency_cm-1": 492, "symmetry": "Au", "relative_intensity": 0, "raman_active": false, "kinetic_energy": "O 71%, Si 23%", "motion": "bends SiO₄ groups"}, {"frequency_cm-1": 501, "symmetry": "Ag", "relative_intensity": null, "raman_active": true, "kinetic_energy": "O 72%, Si 18%", "motion": "bends SiO₄ groups"}, {"frequency_cm-1": 526, "symmetry": "Ag", "relative_intensity": null, "raman_active": true, "kinetic_energy": "O 77%, Si 16%"}, {"frequency_cm-1": 530, "symmetry": "Au", "relative_intensity": 1, "raman_active": false, "kinetic_energy": "O 75%, Si 19%", "motion": "bends SiO₄ groups"}, {"frequency_cm-1": 536, "symmetry": "Au", "relative_intensity": 4, "raman_active": false, "kinetic_energy": "O 69%, Si 21%", "motion": "bends SiO₄ groups"}, {"frequency_cm-1": 537, "symmetry": "Ag", "relative_intensity": null, "raman_active": true, "kinetic_energy": "O 82%, Si 18%", "motion": "bends SiO₄ groups"}, {"frequency_cm-1": 544, "symmetry": "Ag", "relative_intensity": null, "raman_active": true, "kinetic_energy": "O 72%, Si 22%", "motion": "bends SiO₄ groups"}, {"frequency_cm-1": 544, "symmetry": "Au", "relative_intensity": 7, "raman_active": false, "kinetic_energy": "O 68%, Si 27%", "motion": "bends SiO₄ groups"}, {"frequency_cm-1": 550, "symmetry": "Au", "relative_intensity": 34, "raman_active": false, "kinetic_energy": "O 70%, Si 23%", "motion": "bends SiO₄ groups"}, {"frequency_cm-1": 556, "symmetry": "Ag", "relative_intensity": null, "raman_active": true, "kinetic_energy": "O 74%, Si 24%", "motion": "bends SiO₄ groups"}, {"frequency_cm-1": 562, "symmetry": "Au", "relative_intensity": 12, "raman_active": false, "kinetic_energy": "O 72%, Si 16%", "motion": "bends SiO₄ groups"}, {"frequency_cm-1": 568, "symmetry": "Ag", "relative_intensity": null, "raman_active": true, "kinetic_energy": "O 78%, Si 20%", "motion": "bends SiO₄ groups"}, {"frequency_cm-1": 570, "symmetry": "Ag", "relative_intensity": null, "raman_active": true, "kinetic_energy": "O 78%, Si 17%", "motion": "bends SiO₄ groups"}, {"frequency_cm-1": 579, "symmetry": "Au", "relative_intensity": 14, "raman_active": false, "kinetic_energy": "O 49%, Ti 44%"}, {"frequency_cm-1": 591, "symmetry": "Au", "relative_intensity": 94, "raman_active": false, "kinetic_energy": "O 89%", "motion": "stretches Ti–O"}, {"frequency_cm-1": 733, "symmetry": "Ag", "relative_intensity": null, "raman_active": true, "kinetic_energy": "O 81%", "motion": "stretches Ti–O"}, {"frequency_cm-1": 757, "symmetry": "Ag", "relative_intensity": null, "raman_active": true, "kinetic_energy": "O 87%", "motion": "stretches Ti–O"}, {"frequency_cm-1": 779, "symmetry": "Au", "relative_intensity": 11, "raman_active": false, "kinetic_energy": "O 86%", "motion": "stretches Ti–O and Sn–O"}, {"frequency_cm-1": 844, "symmetry": "Au", "relative_intensity": 100, "raman_active": false, "kinetic_energy": "O 56%, Si 43%", "motion": "stretches Si–O antisymmetrically"}, {"frequency_cm-1": 847, "symmetry": "Ag", "relative_intensity": null, "raman_active": true, "kinetic_energy": "O 58%, Si 41%", "motion": "stretches Si–O antisymmetrically"}, {"frequency_cm-1": 856, "symmetry": "Au", "relative_intensity": 41, "raman_active": false, "kinetic_energy": "O 67%, Si 32%", "motion": "stretches Si–O antisymmetrically"}, {"frequency_cm-1": 861, "symmetry": "Ag", "relative_intensity": null, "raman_active": true, "kinetic_energy": "O 61%, Si 39%", "motion": "stretches Si–O antisymmetrically"}, {"frequency_cm-1": 865, "symmetry": "Au", "relative_intensity": 16, "raman_active": false, "kinetic_energy": "O 69%, Si 31%", "motion": "stretches Si–O antisymmetrically"}, {"frequency_cm-1": 871, "symmetry": "Au", "relative_intensity": 27, "raman_active": false, "kinetic_energy": "O 77%, Si 23%", "motion": "stretches Si–O"}, {"frequency_cm-1": 873, "symmetry": "Ag", "relative_intensity": null, "raman_active": true, "kinetic_energy": "O 76%, Si 24%", "motion": "stretches Si–O"}, {"frequency_cm-1": 879, "symmetry": "Ag", "relative_intensity": null, "raman_active": true, "kinetic_energy": "O 79%, Si 21%", "motion": "stretches Si–O"}, {"frequency_cm-1": 892, "symmetry": "Au", "relative_intensity": 40, "raman_active": false, "kinetic_energy": "O 64%, Si 35%", "motion": "stretches Si–O antisymmetrically"}, {"frequency_cm-1": 896, "symmetry": "Au", "relative_intensity": 35, "raman_active": false, "kinetic_energy": "O 80%, Si 19%", "motion": "stretches Si–O"}, {"frequency_cm-1": 904, "symmetry": "Ag", "relative_intensity": null, "raman_active": true, "kinetic_energy": "O 76%, Si 24%", "motion": "stretches Si–O"}, {"frequency_cm-1": 912, "symmetry": "Ag", "relative_intensity": null, "raman_active": true, "kinetic_energy": "O 81%, Si 19%", "motion": "stretches Si–O"}, {"frequency_cm-1": 921, "symmetry": "Au", "relative_intensity": 27, "raman_active": false, "kinetic_energy": "O 74%, Si 25%", "motion": "stretches Si–O"}, {"frequency_cm-1": 983, "symmetry": "Ag", "relative_intensity": null, "raman_active": true, "kinetic_energy": "O 71%, Si 29%", "motion": "stretches Si–O antisymmetrically"}, {"frequency_cm-1": 993, "symmetry": "Au", "relative_intensity": 0, "raman_active": false, "kinetic_energy": "O 66%, Si 31%", "motion": "stretches Si–O antisymmetrically"}, {"frequency_cm-1": 995, "symmetry": "Ag", "relative_intensity": null, "raman_active": true, "kinetic_energy": "O 66%, Si 30%", "motion": "stretches Si–O antisymmetrically"}]}, "ground_state": {"method": "r²SCAN", "program": "dft", "energy_above_hull_meV_per_atom": 1, "magnetic_order": "none"}, "notes_on_the_results": {"notes": ["The second strongest line, at 591 cm⁻¹, is 94% as strong as the strongest, so a small error could make them change places.", "The Born charges, as means over directions and each element's atoms, are 2.46 for Ca, 5.68 for Ti, 4.72 for Sn, 3.53 for Si and −2.29 for O. A line's dipole needn't follow from the mean Born charges, since their principal values run from 1.95 to 2.82 for Ca, from 4.42 to 7.55 for Ti, from 3.81 to 6.07 for Sn and from −5.81 to −1.10 for O."]}, "run_times": {"this_property": ["r²SCAN DFPT Γ-point phonons, permittivity and Born charges with their ground state (32 atoms, 30 k-points, further k-points of its own for the field's response): 2.4 min on 16 vCPUs (Intel Xeon)."]}}